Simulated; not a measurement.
{"formula": "Rb2NaGaSb2", "space_group": "Ibam", "property": "refractive index and optical absorption", "method": {"name": "r²SCAN+rVV10 by independent particles, moved to HSE06's gap, without excitons, local fields, phonons or spin–orbit coupling", "program": "dft", "known_error": "In our tests on 54 crystals with direct gaps over 1.2 eV, it missed the refractive index measured below the gap by 3% on average, while Abbe numbers were about a quarter too high, and absorption near the edge was often only half the measured."}, "notes": ["If p, d or f levels of Sb form a band edge, spin–orbit coupling mixes them, which can brighten a weak or forbidden transition, though not one that parity forbids.", "The onsets share the error of HSE06's gap. In our tests on 150 semiconductors to which it gave 1 to 4 eV, HSE06 missed the measured gap by 0.3 eV on average, and was up to about 1 eV too narrow in ionic ones.", "Coordinates of k are in the reciprocal axes of the conventional cell.", "The remaining notes are on the crystal's structure and ground state.", "Without spin–orbit coupling, a narrow gap in r²SCAN+rVV10 of a compound of Sb, Te, Hg or Tl can be too wide as well as too narrow.", "With spin–orbit coupling a gap in r²SCAN+rVV10 is usually too narrow, so it needn't be nearer the real one than the gap without."], "caution": "Some of these results are doubtful; see the notes after them.", "structure": {"cell": {"a": 7.185, "b": 16.045, "c": 7.097}, "sites": [["Rb", "8j", 0.2348, 0.169, 0], ["Na", "4a", 0, 0, 0.25], ["Ga", "4b", 0.5, 0, 0.25], ["Sb", "8j", 0.2052, 0.4064, 0]], "relaxed_in": "r²SCAN+rVV10", "starting_structure": "a calculated one, made by putting other elements into a structure from the Materials Project or the Crystallography Open Database and relaxing it with the learned potential PET-OMat"}, "values": {"refractive_index_at_long_wavelengths": 2.81, "electronic_permittivity": 7.91, "refractive_index_at_589_nm": 3.39, "refractive_index_at_589_nm_by_polarisation": {"along a": 3.4, "along b": 3.19, "along c": 3.59}, "birefringence_at_long_wavelengths": 0.245, "birefringence_at_589_nm": 0.398, "abbe_number": null, "onset_of_direct_absorption_at_1_per_μm_eV": 1.59, "onset_above_band_gap_eV": 0.32, "onset_of_direct_absorption_at_10_per_μm_eV": 2.04, "direct_absorption_at_589_nm_per_μm": 14, "efficiency_of_an_ideal_solar_cell_0.5_μm_thick_by_direct_absorption_percent": 23.4}, "ground_state": {"method": "r²SCAN+rVV10", "program": "dft", "energy_above_hull_meV_per_atom": 0, "magnetic_order": "none"}, "notes_on_the_results": {"notes": ["Every transition is moved up by 0.32 eV, which makes the least direct gap 1.36 eV, as in HSE06. The band gap in HSE06 is 1.27 eV, and without phonons nothing is absorbed between the two.", "The transition across r²SCAN+rVV10's least direct gap, at the zone-boundary point k = (0, 1, 0), is forbidden or nearly so: its Kane energy 2|p|²/m is under 0.01 eV. The first transition at that point whose mean Kane energy is 1 eV or more lies 1.47 eV higher.", "The polarisations' onsets lie close together: their spread, from where one reaches 1 per μm to where all do, is 0.02 eV.", "Up to 8 eV, the mean ε₂, smoothed by 0.1 eV, has a peak of 14 at 3.8 eV.", "Light of 589 nm lies above the direct gap, so the index there is the real part of a complex one, which we haven't tested and which can change fast with the wavelength. The mean index rises by 0.2070 from 656 to 486 nm, for an Abbe number of 11.5, which doesn't count, since the crystal absorbs at or near those wavelengths.", "Sunlight (AM1.5G) offers 36.6 mA/cm² above the band gap of 1.27 eV, of which a film 500 nm thick on a mirror, with no reflection at its front, absorbs 26.2 by direct transitions. With only the radiative loss of a perfect absorber with that gap, a film's efficiency would be 23.4%.", "Spin–orbit coupling, which is left out, narrows the least direct gap by 0.17 eV, and may move the onsets by as much."]}, "run_times": {"this_property": ["HSE06 single point with band energies (12 atoms, 48 k-points, bands at 6 k-points): 25 s on 32 vCPUs (Intel Xeon).", "r²SCAN+rVV10 single point with independent-particle optics (12 atoms, 75 k-points, 141 bands, k·p interpolation between the k-points): 2.2 min on 4 vCPUs (Intel Xeon).", "r²SCAN+rVV10 single point with independent-particle optics (12 atoms, 75 k-points, 1 k-point for the optics, 21 empty bands): 72 s on 4 vCPUs (Intel Xeon).", "Together these used 27 vCPU-minutes."]}}